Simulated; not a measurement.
{"formula": "Sc2GeS4", "space_group": "Pnma", "property": "surface energy and band edges", "of": {"face": "(1 0 1)", "terminations": ["Ge, with S at 0.14 Å and Sc at 1.98 Å beneath it as cut", "S, with ScS at 1.01 Å, Ge at 1.19 Å, S at 1.33 Å and ScS at 1.79 Å beneath it as cut"]}, "method": {"name": "r²SCAN on a slab", "program": "dft"}, "notes": ["The cut isn't flat, but goes round some atoms.", "The cut breaks 6.0 Sc–S (2.56 to 2.66 Å) and 3.0 Ge–S (2.63 Å) bonds per nm², besides 3.0 Ge–S (3.10 Å) contacts, for the two new faces together.", "The slab's two sides differ, so its energy and stress are their means, and any pair of numbers is in the order of the terminations.", "The slab is bare and stoichiometric. A learned potential (PET-OMat) chose its cut.", "The remaining notes are on the crystal's structure and ground state.", "The gap in r²SCAN is typically 20 to 30% too narrow, by our tests."], "caution": "Some of these results are doubtful; see the notes after them.", "values": {"mean_surface_energy_J_per_m2": null, "ionisation_energy_eV": null, "electron_affinity_eV": null}, "structure": {"cell": {"a": 11.869, "b": 3.719, "c": 13.451}, "sites": [["Sc", "4c", 0.0797, 0.25, 0.1195], ["Sc", "4c", 0.0823, 0.25, 0.5863], ["Ge", "4c", 0.3055, 0.25, 0.329], ["S", "4c", 0.0827, 0.25, 0.9255], ["S", "4c", 0.2884, 0.25, 0.6644], ["S", "4c", 0.3784, 0.25, 0.9667], ["S", "4c", 0.4631, 0.25, 0.2204]], "relaxed_in": "r²SCAN", "starting_structure": "a calculated one from the Alexandria database", "slab": {"atoms": 84, "thickness_A": 26.7, "surface_cell": {"a": 3.72, "b": 17.94, "gamma": 90.0}}}, "ground_state": {"method": "r²SCAN", "program": "dft", "energy_above_hull_meV_per_atom": 78, "magnetic_order": "none"}, "notes_on_the_results": {"notes": ["As cut, the slab has an electric field inside, from a polar cut or from charge that passes between its sides, and it wasn't relaxed. Another termination of this face needn't have one. Such a field tilts a slab's levels, and makes its energy depend on its thickness. So its figures are unreliable, and none is given as a value."], "on_the_method": {"known_error": "None applies, since it gives no value."}}, "run_times": {"this_property": ["The learned potential PET-OMat, first guess at the structure, which DFT may not use (28 atoms): 17 s on 4 vCPUs (Intel Xeon).", "The learned potential PET-OMat, screening and relaxations of candidate slabs, 5 runs: from 85 s (at most 128 atoms, 1 face) to 9.2 min (at most 128 atoms, 12 faces) on 16 vCPUs, summing to 20 min.", "r²SCAN relaxation in a fixed cell, 8 runs (cell with vacuum): from 20 s (28 atoms, 10 k-points, 6 steps) to 82 s (84 atoms, 6 k-points, 8 steps) on 16 vCPUs (Intel Xeon), summing to 6.1 min.", "r²SCAN single point, 9 runs (28 atoms): from 22 s (4 k-points, cell with vacuum) to 50 s (12 k-points, cell with vacuum) on 4 vCPUs (Intel Xeon), summing to 5.5 min.", "r²SCAN single point, 12 runs: from 16 s (56 atoms, 5 k-points, cell with vacuum) to 7.6 min (84 atoms, 60 k-points, cell with vacuum) on 16 vCPUs (Intel Xeon), summing to 24 min.", "r²SCAN single point with band energies, 4 runs (cell with vacuum): from 67 s (56 atoms, 12 k-points, bands at 21 k-points) to 3.6 min (84 atoms, 16 k-points, bands at 15 k-points) on 16 vCPUs (Intel Xeon), summing to 8.2 min.", "r²SCAN single point with band energies, 2 runs (28 atoms, bands at 1 k-point): 16 s (12 k-points) and 28 s (24 k-points) on 4 vCPUs (Intel Xeon).", "HSE06 single point with band energies (28 atoms, 24 k-points, bands at 1 k-point): 39 s on 32 vCPUs (Intel Xeon).", "HSE06 single point, 4 runs (cell with vacuum): from 51 s (28 atoms, 4 k-points) to 2.9 min (56 atoms, 5 k-points) on 16 vCPUs (Intel Xeon), summing to 6.7 min.", "Together these used 18 vCPU-hours.", "These runs were for 6 cuts of its faces together."]}}